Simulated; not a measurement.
{"material": "amorphous Hf₅₄Sc₂₅La₂₁ oxide", "nominal_atomic_percent": {"Hf": 19.49, "La": 7.58, "O": 63.9, "Sc": 9.03}, "how_its_cells_were_made": "The learned potential PET-MAD-S 1.6 cooled 6 melts of about 97 atoms (starting temperature 4200 to 4400 K) at 91 to 280 K/ps, with its pressure corrected to DFT's, to 45% of their starting temperature, and then to 300 K in a few ps. VASP, in r²SCAN+rVV10 without spin, then relaxed each glass's atoms and volume at 0 K. Springs kept the hot anions from pairing. So fast a quench leaves more disorder than a real glass has, and the composition may really crystallise or unmix.", "cells": 6, "density": {"method": "The volume that VASP's r²SCAN+rVV10 gave after the learned potential's quench.", "known_error": "It was 4% from the measured density (root mean square) in 45 oxide glasses and dense films.", "g_per_cm3": 7.54}, "thermal_conductivity": {"method": "Calculated by the harmonic theory of Allen and Feldman, in r²SCAN+rVV10 without spin, by our plane-wave PAW DFT code. That relaxed each cell's atoms again at its volume, to 0.003 eV/Å, and found its force constants by perturbation theory, at 500 eV and Γ. They were interpolated to 4×4×4 wavevectors, with the long-ranged forces of the Born charges. A mode's diffusivity sums its couplings to the others by the heat flux, and we gave that sum's delta function a Gaussian's standard deviation of 1.1 meV, which is four spacings of the lower half of the modes. The modes have Bose–Einstein statistics, and the structure is frozen at every temperature. Anharmonicity, the long free paths of sound waves, any electrons' heat and a film's interfaces are left out.", "known_error": "It usually reads low, and it failed its check on films. For about 55 bulk oxide glasses at room temperature, it gave a median 0.8 of the measured value, and 0.65 to 1.1 for eight in ten. About a quarter of those were measured as diffusivities, which we multiplied by our own heat capacities. For 19 oxide and nitride films the median was 0.8 too, but that range was 0.5 to 1.6, and it predicted the changes between one laboratory's films no better than assuming none. In–Zn and In–Ga–Zn oxides read 0.45 to 0.75, and no oxide of Hf or Zr could be checked. Other temperatures are nearly unchecked, and the cold values can be much lower still, as Si₃N₄'s was at 100 K.", "numerical_tests": "In tests on three to fourteen oxide cells each, other k-points, a higher cutoff or HSE06 moved the value at 300 K by under 2%. Twice the atoms moved Al₂O₃'s by 2%, and SiO₂'s by −1 ± 8%. VASP's force constants, with our own sum, agreed within 3% in two cells.", "cautions": ["Some of these results are doubtful; see the notes after them."], "at_300_k_w_per_m_k": 0.82, "its_standard_error_over_the_cells": 0.01, "by_cell_at_300_k_w_per_m_k": {"1": 0.829, "2": 0.828, "3": 0.792, "4": 0.853, "5": 0.762, "6": 0.857}, "thermal_diffusivity_at_300_k_mm2_per_s": 0.334, "by_temperature_w_per_m_k": {"100 K": 0.412, "150 K": 0.568, "200 K": 0.683, "250 K": 0.764, "300 K": 0.82, "400 K": 0.889, "500 K": 0.926, "600 K": 0.948}, "notes_on_the_results": {"cautions": ["In cell 2, the Bragg reflections are near or over our limit for a glass, so there may be some crystalline order.", "In cell 6, some interpolated modes away from Γ are imaginary, and are left out."]}}, "minimum_thermal_conductivity": {"method": "Cahill and Pohl's formula, for comparison, with the speeds of sound from Voigt's averages of VASP's r²SCAN+rVV10 elastic constants. For those a learned potential proposed how the ions follow a strain.", "known_error": "For about 75 oxides and nitrides, the value at 300 K was a median 1.0 times the measured one, and 0.7 to 1.6 for eight in ten. Such cells' Young's moduli average about a fifth under the measured ones, so the speeds are probably a tenth low.", "longitudinal_and_transverse_speeds_km_per_s": [4.9, 2.49], "at_300_k_w_per_m_k": 0.89, "at_high_temperature_w_per_m_k": 0.99}, "thermodynamics": {"method": "Our harmonic sums over the same r²SCAN+rVV10 modes of our DFT code, at constant volume.", "known_error": "They weren't checked against measurements. They leave out anharmonicity, expansion, the glass transition and the configurational entropy.", "heat_capacity_j_per_g_k": {"100 K": 0.139, "150 K": 0.207, "200 K": 0.26, "250 K": 0.298, "300 K": 0.325, "400 K": 0.359, "500 K": 0.378, "600 K": 0.389}, "vibrational_entropy_at_300_k_j_per_k_and_mole_of_atoms": 21.1, "zero_point_energy_mev_per_atom": 63.8}, "vibrations": {"method": "Our sums over the same harmonic r²SCAN+rVV10 modes and Allen–Feldman diffusivities of our DFT code, with the cells pooled. A participation ratio is 1 where all atoms share a mode's energy equally.", "known_error": "They weren't checked against measurements. In four cells of various glasses, VASP's wavenumbers agreed within about 5 cm⁻¹ (root mean square). So small a cell describes the lowest band poorly, and overstates a localised mode's participation ratio.", "columns": ["per cent of the modes", "their mean diffusivity in mm²/s", "per cent of the conductivity at 300 K", "their mean participation ratio at Γ", "per cent of the infrared intensity at Γ, by the Born charges of every cell"], "by_wavenumber_per_cm": {"0 to 50": [2.1, 0.832, 6.6, 0.18, 0.2], "50 to 100": [8.6, 0.471, 15.4, 0.22, 1.1], "100 to 150": [10.3, 0.38, 14.6, 0.26, 2.2], "150 to 200": [8.9, 0.325, 10.5, 0.34, 4.2], "200 to 250": [8.1, 0.279, 7.9, 0.38, 8.5], "250 to 300": [8.0, 0.282, 7.5, 0.37, 13.0], "300 to 350": [8.2, 0.305, 7.9, 0.35, 14.8], "350 to 400": [7.7, 0.307, 7.0, 0.35, 15.8], "400 to 450": [7.4, 0.3, 6.1, 0.35, 12.3], "450 to 500": [7.2, 0.29, 5.3, 0.32, 9.5], "500 to 550": [6.5, 0.277, 4.2, 0.31, 7.1], "550 to 600": [5.1, 0.264, 2.8, 0.29, 4.8], "600 to 650": [3.6, 0.256, 1.7, 0.27, 2.5], "650 to 700": [3.3, 0.253, 1.4, 0.24, 1.5], "700 to 750": [2.9, 0.194, 0.9, 0.19, 1.3], "750 to 800": [1.8, 0.098, 0.2, 0.09, 1.0], "800 to 850": [0.5, 0.018, 0.0, 0.04, 0.2]}}, "dielectric_response": {"method": "Perturbation theory in r²SCAN+rVV10 by our DFT code, on a shifted 2×2×2 mesh, with the ions' part from the harmonic modes at Γ. One soft mode can dominate that part in a cell, so these are medians over every cell.", "known_error": "These weren't themselves checked against measurements. In 356 oxide cells both constants were a median 2% above those of a method in VASP, whose static constant erred by about 25% against measured oxides. That one was 1.6 to 1.8 times too high for five of nine films with much La or Zr, and only 0.4 to 0.6 of the four highest measured constants, those of Nb₂O₅, SrTa₂O₆, LaLuO₃ and a bismuth borate.", "electronic_dielectric_constant": 4.34, "static_dielectric_constant": 21.4, "mean_born_charges_e": {"Hf": 4.91, "La": 4.23, "O": -2.52, "Sc": 3.75}}, "notes_on_the_results": {"remarks": ["1 of the 6 melts showed Bragg peaks at first, and ended amorphous only when cooled again, faster."]}, "run_times": ["r²SCAN+rVV10 relaxation, perturbation theory with a field and Allen–Feldman sums in our DFT code, 6 runs (97 atoms): 640 to 855 s each on 16 vCPUs (AMD EPYC)."]}